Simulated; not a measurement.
{"formula": "MnNi5Ge", "space_group": "P4/mmm", "property": "optical response and colour of a metal", "method": {"name": "r²SCAN", "program": "dft", "known_error": "In our tests on 21 metals, its reflectance near 633 nm missed the measured one by 4 percentage points in the median, but by 19 to 28 in copper, TiN and AuAl₂, and in an earlier test by 38 in VN."}, "notes": ["The spectrum is that of independent particles, without local fields or spin–orbit coupling. The free electrons' damping isn't calculated, but taken as 0.1 eV. The transitions between bands are smeared by 0.1 eV, and their lifetimes, which would smooth peaks and dips, are left out.", "A reflectance is a flat surface's at normal incidence, and the colour is that of its mirror reflection in daylight. They and ε are means over polarisations. The film is free-standing and has that mean ε, and the sunlight is AM1.5G. The sphere is far smaller than the wavelength, and a value for a range is a mean over photon energy.", "These are the figures of the magnetic order that is given, and can change much with that order. The plasma energy and colour can be far off if the moments are false.", "The lowest plasmon is taken as the first energy at which ε₁ rises through zero with an ε₂ under 2, or under 5 if that zero is sharp. The strongest peak of energy loss can lie far higher. Over 8 eV ε₁ often grazes zero, so the plasmon can be many eV wide, and another zero could have counted. Its energy hasn't been tested against measurement.", "The remaining notes are on the crystal's structure and ground state.", "r²SCAN can give a metal moments that are too large, or that the real one lacks, and can choose the wrong order."], "structure": {"cell": {"a": 3.576, "c": 6.576}, "sites": [["Mn", "1a", 0, 0, 0], ["Ni", "1c", 0.5, 0.5, 0], ["Ni", "4i", 0, 0.5, 0.2685], ["Ge", "1d", 0.5, 0.5, 0.5]], "relaxed_in": "r²SCAN", "starting_structure": "a calculated one from the Alexandria database"}, "values": {"unscreened_plasma_energy_of_free_electrons_eV": 4.81, "least_unscreened_plasma_energy_over_polarisations_eV": 4.68, "polarisation_of_plasmon_and_onset": "none, as they are those of the mean ε", "lowest_plasmon_eV": 12.72, "interband_onset_eV": null, "reflectance_percent": {"450 nm": 59, "550 nm": 64, "633 nm": 61, "650 nm": 61}, "permittivity_at_633_nm": {"ε1": -2.6, "ε2": 29}, "interband_ε2": {"0.5 eV": 36, "0.75 eV": 32, "1 eV": 32, "1.25 eV": 33, "1.5 eV": 35, "2 eV": 29, "3 eV": 12, "5 eV": 7.9}, "plasmonic_quality_−ε1/ε2_at_633_nm": 0.09, "colour_CIELAB": {"L*": 83, "a*": -2, "b*": 3, "C*": 4}, "sunlight_absorbed_by_an_opaque_piece_percent": 37, "daylight_through_a_10_nm_film_percent": 17, "width_of_hyperbolic_range_eV": 0.0, "absorption_of_a_small_sphere_in_water_um2_per_um3": {"400 to 700 nm": 14, "700 to 1350 nm": 4.3}, "mean_interband_ε2_from_800_to_2500_nm": 33}, "ground_state": {"method": "r²SCAN", "program": "dft", "energy_above_hull_meV_per_atom": 115, "magnetic_order": "ferromagnetic"}, "notes_on_the_results": {"notes": ["The free electrons' plasma energy is 4.81 eV (4.7 across c and 5.0 along c). The mean ε₁ first rises through zero at 1.08 eV, but with an ε₂ of 34 that is too damped to count as a plasmon. The lowest zero that is sharp, or has little loss, is the plasmon at 12.72 eV.", "The mean ε₂ of the transitions between bands is already over 1 at 0.3 eV, the lowest energy that is looked at, so no onset is given. A clear window, in which it stays under 1 just above the plasmon, is looked for only where the plasmon lies under 5 eV.", "The absorption of a small sphere of it in water has no strong, clear peak between 0.5 and 5 eV, but rises to 65 μm² per μm³ by 5 eV. The sphere's plasmon needs ε₁ near −3.5 and a small ε₂.", "From 0.88 eV to 1.24 eV, ε₁ is negative for one polarisation and positive for another, and that is the widest of several such stretches. But to count as hyperbolic it has to be larger in size than ε₂ in both, and no such range is 0.05 eV wide. Within that stretch it comes nearest at 0.97 eV, where ε is −8.2 + 37i across c and 6.9 + 32i along c."]}, "run_times": {"this_property": ["r²SCAN single point with independent-particle optics (7 atoms, 1,024 k-points, 121 bands, k·p interpolation between the k-points, spin-polarised): 5.1 min on 4 vCPUs (Intel Xeon)."]}}